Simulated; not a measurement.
{"material": "amorphous Si₀.₉Ho₀.₁O₁.₉₅ on GaN", "family": "amorphous insulators on GaN and silicon carbide", "design": {"channel": "GaN", "host": "Si", "guest": "Ho", "share": 0.1, "nitrogen": 0}, "what": "one periodic stack of amorphous Si₀.₉Ho₀.₁O₁.₉₅ and GaN(0001), with two interfaces", "formula": "Ga120Ho4H18N120O87Si36", "method": "Quenched from the melt with the learned potential PET-MAD, and partly relaxed in r²SCAN (our DFT code) with the channel's inner planes held. The barriers use this stack's line-up, HSE06 edges for the channel, and dielectric-dependent PBE0 edges for the vibrating glass. The channel is two mirrored halves, whose backs are capped with hydrogen and face each other across a gap.", "check_against_measurements": {"summary": "Barriers for holes were compared with 18 photoemission values from three groups, mostly of simple oxides on GaN. A change of insulator within one group's values was 0.63 eV off, against 1.03 eV for predicting no change, but among the metal oxides alone it was hardly better than predicting no change. Barriers for electrons failed the same check (1.6 eV off, no better than no change), and oxynitrides, the interface's own dipole and the other properties are unchecked.", "properties": {"barrier for holes": {"bar": "missed, with an error in a change of 0.63 eV, where 0.5 was allowed and predicting no change gives 1.03", "least_change_taken_as_resolved": "0.65 eV"}}, "failed": {"barrier for electrons": "an error in a change of 1.63 eV, against a bar of 0.50 and 1.60 for predicting no change"}}, "known_limit": "Against 12 measured cases on GaN and SiC, ten of this method's conduction edges were within about 0.8 eV, as often high as low. MgO's was about 3 eV too low, and that of an oxide of Al and Ti 1.5 eV too high. So a change in the barrier for electrons between insulators was no better than predicting none. Where our DFT code holds a lanthanide's 4f shell in the core, it uses pslibrary's PAW files with an added f projector. That projector was set by agreement with VASP, so a repeat in VASP isn't wholly independent.", "caveats": ["The learned potential treated Ho as Y. DFT has Ho with its 4f shell in the core, so the edges leave out any 4f levels.", "By our own rule, a cell is partly crystallised if its cations' strongest Bragg peak is over half a perfect crystal's. Glassy ones have 0.15 to 0.4 of it, and some lie between.", "The hybrid's gaps of these glasses can miss those of real films by about 2 eV either way. Silica's is 9.9 eV against a measured 8.9 (Afanas'ev and Stesmans, 2000), and MgO's barriers on GaN are 2.3 eV for holes and 0.1 for electrons, against a measured 1.2 and 2.8 (Supardan and colleagues, 2019)."], "against_photoemission": "This very pair wasn't compared. In the check's SiO₂ on GaN, the barrier for holes is within 0.1 eV of the median of 2 series of measurements (whose values span 1.2 eV). This design may miss by another amount.", "quench_ps": 13.8, "partly_crystallised": false, "strongest_bragg_peak_of_the_cations": 0.225, "barriers_ev": {"electrons": 3.26, "holes": 2.286}, "r2scan_gap_at_one_k_point_ev": 1.852, "largest_force_left_ev_angstrom": 0.112, "structure_from_learned_potential": {"lattice_angstrom": [[9.567, 5.524, 0.0], [-9.567, 5.524, 0.0], [0.0, 0.0, 47.612]], "sites_fractional": [["Ga", 0.0025, 0.5052, 0.5904], ["Ga", 0.1743, 0.8378, 0.5911], ["Ga", 0.9991, 0.9994, 0.5874], ["Ga", 0.1721, 0.3307, 0.589], ["Ga", 0.3464, 0.6654, 0.593], ["Ga", 0.3368, 0.1667, 0.5875], ["Ga", 0.5022, 0.4957, 0.5869], ["Ga", 0.6768, 0.8398, 0.5876], ["Ga", 0.5058, 0.0076, 0.5885], ["Ga", 0.6718, 0.335, 0.5908], ["Ga", 0.8345, 0.6704, 0.5871], ["Ga", 0.841, 0.1716, 0.5914], ["N", 0.1764, 0.6691, 0.5788], ["N", 0.3351, 0.001, 0.5745], ["N", 0.1714, 0.1671, 0.5746], ["N", 0.3348, 0.4987, 0.5755], ["N", 0.5053, 0.8369, 0.5774], ["N", 0.5044, 0.3289, 0.5753], ["N", 0.6674, 0.6667, 0.5746], ["N", 0.8398, 0.009, 0.5741], ["N", 0.6757, 0.1723, 0.5761], ["N", 0.8377, 0.5042, 0.5755], ["N", 0.0047, 0.8327, 0.5759], ["N", 0.0091, 0.3416, 0.5768], ["Ga", 0.1684, 0.6668, 0.5364], ["Ga", 0.333, 0.9998, 0.5344], ["Ga", 0.1675, 0.1672, 0.5342], ["Ga", 0.3326, 0.5, 0.5349], ["Ga", 0.4999, 0.8333, 0.5356], ["Ga", 0.5009, 0.3321, 0.5345], ["Ga", 0.6668, 0.6667, 0.5341], ["Ga", 0.8343, 0.0022, 0.5342], ["Ga", 0.6687, 0.168, 0.5353], ["Ga", 0.8339, 0.4999, 0.5348], ["Ga", 0.0014, 0.8333, 0.5348], ["Ga", 0.001, 0.3343, 0.5356], ["N", 0.0, 0.5, 0.5213], ["N", 0.1667, 0.8333, 0.5213], ["N", 0.0, 0.0, 0.5213], ["N", 0.1667, 0.3333, 0.5213], ["N", 0.3333, 0.6667, 0.5213], ["N", 0.3333, 0.1667, 0.5213], ["N", 0.5, 0.5, 0.5213], ["N", 0.6667, 0.8333, 0.5213], ["N", 0.5, 0.0, 0.5213], ["N", 0.6667, 0.3333, 0.5213], ["N", 0.8333, 0.6667, 0.5213], ["N", 0.8333, 0.1667, 0.5213], ["Ga", 0.0, 0.5, 0.4802], ["Ga", 0.1667, 0.8333, 0.4802], ["Ga", 0.0, 0.0, 0.4802], ["Ga", 0.1667, 0.3333, 0.4802], ["Ga", 0.3333, 0.6667, 0.4802], ["Ga", 0.3333, 0.1667, 0.4802], ["Ga", 0.5, 0.5, 0.4802], ["Ga", 0.6667, 0.8333, 0.4802], ["Ga", 0.5, 0.0, 0.4802], ["Ga", 0.6667, 0.3333, 0.4802], ["Ga", 0.8333, 0.6667, 0.4802], ["Ga", 0.8333, 0.1667, 0.4802], ["N", 0.1667, 0.6667, 0.4668], ["N", 0.3333, 1.0, 0.4668], ["N", 0.1667, 0.1667, 0.4668], ["N", 0.3333, 0.5, 0.4668], ["N", 0.5, 0.8333, 0.4668], ["N", 0.5, 0.3333, 0.4668], ["N", 0.6667, 0.6667, 0.4668], ["N", 0.8333, 1.0, 0.4668], ["N", 0.6667, 0.1667, 0.4668], ["N", 0.8333, 0.5, 0.4668], ["N", 0.0, 0.8333, 0.4668], ["N", 1.0, 0.3333, 0.4668], ["Ga", 0.1667, 0.6667, 0.4257], ["Ga", 0.3333, 1.0, 0.4257], ["Ga", 0.1667, 0.1667, 0.4257], ["Ga", 0.3333, 0.5, 0.4257], ["Ga", 0.5, 0.8333, 0.4257], ["Ga", 0.5, 0.3333, 0.4257], ["Ga", 0.6667, 0.6667, 0.4257], ["Ga", 0.8333, 1.0, 0.4257], ["Ga", 0.6667, 0.1667, 0.4257], ["Ga", 0.8333, 0.5, 0.4257], ["Ga", 0.0, 0.8333, 0.4257], ["Ga", 1.0, 0.3333, 0.4257], ["N", 0.0, 0.5, 0.4122], ["N", 0.1667, 0.8333, 0.4122], ["N", 0.0, 0.0, 0.4122], ["N", 0.1667, 0.3333, 0.4122], ["N", 0.3333, 0.6667, 0.4122], ["N", 0.3333, 0.1667, 0.4122], ["N", 0.5, 0.5, 0.4122], ["N", 0.6667, 0.8333, 0.4122], ["N", 0.5, 0.0, 0.4122], ["N", 0.6667, 0.3333, 0.4122], ["N", 0.8333, 0.6667, 0.4122], ["N", 0.8333, 0.1667, 0.4122], ["Ga", 0.0, 0.5, 0.3711], ["Ga", 0.1667, 0.8333, 0.3711], ["Ga", 0.0, 0.0, 0.3711], ["Ga", 0.1667, 0.3333, 0.3711], ["Ga", 0.3333, 0.6667, 0.3711], ["Ga", 0.3333, 0.1667, 0.3711], ["Ga", 0.5, 0.5, 0.3711], ["Ga", 0.6667, 0.8333, 0.3711], ["Ga", 0.5, 0.0, 0.3711], ["Ga", 0.6667, 0.3333, 0.3711], ["Ga", 0.8333, 0.6667, 0.3711], ["Ga", 0.8333, 0.1667, 0.3711], ["N", 0.1667, 0.6667, 0.3577], ["N", 0.3333, 1.0, 0.3577], ["N", 0.1667, 0.1667, 0.3577], ["N", 0.3333, 0.5, 0.3577], ["N", 0.5, 0.8333, 0.3577], ["N", 0.5, 0.3333, 0.3577], ["N", 0.6667, 0.6667, 0.3577], ["N", 0.8333, 1.0, 0.3577], ["N", 0.6667, 0.1667, 0.3577], ["N", 0.8333, 0.5, 0.3577], ["N", 0.0, 0.8333, 0.3577], ["N", 1.0, 0.3333, 0.3577], ["H", 0.3333, 1.0, 0.3362], ["H", 0.1667, 0.1667, 0.3362], ["H", 0.3333, 0.5, 0.3362], ["H", 0.5, 0.8333, 0.3362], ["H", 0.6667, 0.6667, 0.3362], ["H", 0.6667, 0.1667, 0.3362], ["H", 0.8333, 0.5, 0.3362], ["H", 0.0, 0.8333, 0.3362], ["H", 1.0, 0.3333, 0.3362], ["Ga", 0.9996, 0.495, 0.0029], ["Ga", 0.1565, 0.8208, 0.0005], ["Ga", 0.9936, 0.9955, 0.9985], ["Ga", 0.1655, 0.3352, 0.0025], ["Ga", 0.341, 0.6859, 0.0014], ["Ga", 0.3279, 0.1672, 0.0015], ["Ga", 0.4941, 0.5015, 0.9968], ["Ga", 0.6555, 0.8269, 0.0004], ["Ga", 0.4921, 0.007, 0.9993], ["Ga", 0.6674, 0.3418, 0.0001], ["Ga", 0.8297, 0.6553, 0.0003], ["Ga", 0.8297, 0.1663, 0.0006], ["N", 0.1639, 0.6602, 0.0151], ["N", 0.3204, 0.9968, 0.0131], ["N", 0.1606, 0.1627, 0.0137], ["N", 0.3343, 0.51, 0.0127], ["N", 0.5042, 0.8477, 0.0155], ["N", 0.4963, 0.3349, 0.0124], ["N", 0.6632, 0.6616, 0.0123], ["N", 0.8266, 0.9961, 0.0119], ["N", 0.6651, 0.1718, 0.0133], ["N", 0.8375, 0.4968, 0.0159], ["N", 0.9915, 0.8301, 0.0136], ["N", 0.9977, 0.3296, 0.0146], ["Ga", 0.1666, 0.6659, 0.0554], ["Ga", 0.3318, 0.9991, 0.0544], ["Ga", 0.1654, 0.165, 0.0547], ["Ga", 0.3347, 0.5023, 0.0541], ["Ga", 0.5009, 0.8356, 0.0554], ["Ga", 0.5, 0.3342, 0.0541], ["Ga", 0.6661, 0.6655, 0.0538], ["Ga", 0.8325, 0.9991, 0.0538], ["Ga", 0.6665, 0.1673, 0.0542], ["Ga", 0.8339, 0.4998, 0.0558], ["Ga", 0.9987, 0.8331, 0.0542], ["Ga", 0.9996, 0.3328, 0.0553], ["N", 0.0, 0.5, 0.068], ["N", 0.1667, 0.8333, 0.068], ["N", 0.0, 0.0, 0.068], ["N", 0.1667, 0.3333, 0.068], ["N", 0.3333, 0.6667, 0.068], ["N", 0.3333, 0.1667, 0.068], ["N", 0.5, 0.5, 0.068], ["N", 0.6667, 0.8333, 0.068], ["N", 0.5, 0.0, 0.068], ["N", 0.6667, 0.3333, 0.068], ["N", 0.8333, 0.6667, 0.068], ["N", 0.8333, 0.1667, 0.068], ["Ga", 0.0, 0.5, 0.1091], ["Ga", 0.1667, 0.8333, 0.1091], ["Ga", 0.0, 0.0, 0.1091], ["Ga", 0.1667, 0.3333, 0.1091], ["Ga", 0.3333, 0.6667, 0.1091], ["Ga", 0.3333, 0.1667, 0.1091], ["Ga", 0.5, 0.5, 0.1091], ["Ga", 0.6667, 0.8333, 0.1091], ["Ga", 0.5, 0.0, 0.1091], ["Ga", 0.6667, 0.3333, 0.1091], ["Ga", 0.8333, 0.6667, 0.1091], ["Ga", 0.8333, 0.1667, 0.1091], ["N", 0.1667, 0.6667, 0.1225], ["N", 0.3333, 1.0, 0.1225], ["N", 0.1667, 0.1667, 0.1225], ["N", 0.3333, 0.5, 0.1225], ["N", 0.5, 0.8333, 0.1225], ["N", 0.5, 0.3333, 0.1225], ["N", 0.6667, 0.6667, 0.1225], ["N", 0.8333, 1.0, 0.1225], ["N", 0.6667, 0.1667, 0.1225], ["N", 0.8333, 0.5, 0.1225], ["N", 0.0, 0.8333, 0.1225], ["N", 1.0, 0.3333, 0.1225], ["Ga", 0.1667, 0.6667, 0.1636], ["Ga", 0.3333, 1.0, 0.1636], ["Ga", 0.1667, 0.1667, 0.1636], ["Ga", 0.3333, 0.5, 0.1636], ["Ga", 0.5, 0.8333, 0.1636], ["Ga", 0.5, 0.3333, 0.1636], ["Ga", 0.6667, 0.6667, 0.1636], ["Ga", 0.8333, 1.0, 0.1636], ["Ga", 0.6667, 0.1667, 0.1636], ["Ga", 0.8333, 0.5, 0.1636], ["Ga", 0.0, 0.8333, 0.1636], ["Ga", 1.0, 0.3333, 0.1636], ["N", 0.0, 0.5, 0.1771], ["N", 0.1667, 0.8333, 0.1771], ["N", 0.0, 0.0, 0.1771], ["N", 0.1667, 0.3333, 0.1771], ["N", 0.3333, 0.6667, 0.1771], ["N", 0.3333, 0.1667, 0.1771], ["N", 0.5, 0.5, 0.1771], ["N", 0.6667, 0.8333, 0.1771], ["N", 0.5, 0.0, 0.1771], ["N", 0.6667, 0.3333, 0.1771], ["N", 0.8333, 0.6667, 0.1771], ["N", 0.8333, 0.1667, 0.1771], ["Ga", 0.0, 0.5, 0.2182], ["Ga", 0.1667, 0.8333, 0.2182], ["Ga", 0.0, 0.0, 0.2182], ["Ga", 0.1667, 0.3333, 0.2182], ["Ga", 0.3333, 0.6667, 0.2182], ["Ga", 0.3333, 0.1667, 0.2182], ["Ga", 0.5, 0.5, 0.2182], ["Ga", 0.6667, 0.8333, 0.2182], ["Ga", 0.5, 0.0, 0.2182], ["Ga", 0.6667, 0.3333, 0.2182], ["Ga", 0.8333, 0.6667, 0.2182], ["Ga", 0.8333, 0.1667, 0.2182], ["N", 0.1667, 0.6667, 0.2316], ["N", 0.3333, 1.0, 0.2316], ["N", 0.1667, 0.1667, 0.2316], ["N", 0.3333, 0.5, 0.2316], ["N", 0.5, 0.8333, 0.2316], ["N", 0.5, 0.3333, 0.2316], ["N", 0.6667, 0.6667, 0.2316], ["N", 0.8333, 1.0, 0.2316], ["N", 0.6667, 0.1667, 0.2316], ["N", 0.8333, 0.5, 0.2316], ["N", 0.0, 0.8333, 0.2316], ["N", 1.0, 0.3333, 0.2316], ["H", 0.3333, 1.0, 0.2531], ["H", 0.1667, 0.1667, 0.2531], ["H", 0.3333, 0.5, 0.2531], ["H", 0.5, 0.8333, 0.2531], ["H", 0.6667, 0.6667, 0.2531], ["H", 0.6667, 0.1667, 0.2531], ["H", 0.8333, 0.5, 0.2531], ["H", 0.0, 0.8333, 0.2531], ["H", 1.0, 0.3333, 0.2531], ["Si", 0.1537, 0.5762, 0.7204], ["O", 0.2132, 0.5125, 0.6965], ["Si", 0.3276, 0.8288, 0.9396], ["O", 0.1366, 0.3686, 0.8701], ["O", 0.433, 0.9209, 0.7169], ["O", 0.879, 0.8661, 0.6705], ["Si", 0.7541, 0.0903, 0.7113], ["Si", 0.6545, 0.3503, 0.8413], ["O", 0.0542, 0.6266, 0.7051], ["O", 0.767, 0.3123, 0.9245], ["O", 0.1503, 0.9708, 0.8766], ["O", 0.9396, 0.9622, 0.777], ["O", 0.4419, 0.7822, 0.8165], ["O", 0.7816, 0.7226, 0.9488], ["O", 0.6641, 0.3264, 0.8747], ["Si", 0.3431, 0.7384, 0.8437], ["O", 0.9174, 0.9274, 0.8518], ["O", 0.5033, 0.0178, 0.7882], ["Si", 0.8312, 0.5197, 0.6405], ["O", 0.0534, 0.8324, 0.814], ["O", 0.2551, 0.324, 0.9154], ["Si", 0.4578, 0.799, 0.7293], ["O", 0.722, 0.9192, 0.8165], ["O", 0.3769, 0.0212, 0.673], ["O", 0.5574, 0.6941, 0.9113], ["O", 0.0294, 0.1207, 0.8911], ["O", 0.6744, 0.9444, 0.7286], ["Si", 0.8965, 0.497, 0.6978], ["Si", 0.1672, 0.4227, 0.8381], ["Si", 0.6507, 0.3305, 0.9078], ["O", 0.3517, 0.2512, 0.8623], ["Ho", 0.7444, 0.0074, 0.7763], ["O", 0.2967, 0.402, 0.8265], ["O", 0.6988, 0.3863, 0.6278], ["Si", 0.8996, 0.3136, 0.9403], ["Si", 0.0369, 0.9505, 0.7495], ["O", 0.9098, 0.6014, 0.9247], ["O", 0.0378, 0.0063, 0.6244], ["Si", 0.3507, 0.0125, 0.6399], ["O", 0.7302, 0.4966, 0.9702], ["O", 0.5115, 0.1252, 0.9672], ["O", 0.4957, 0.0575, 0.6244], ["Si", 0.8769, 0.3351, 0.8078], ["Si", 0.9342, 0.8167, 0.7917], ["O", 0.8844, 0.4128, 0.7786], ["O", 0.8741, 0.2011, 0.6281], ["O", 0.2533, 0.8041, 0.7895], ["O", 0.5714, 0.4355, 0.8355], ["O", 0.7582, 0.8612, 0.6216], ["O", 0.8151, 0.4434, 0.728], ["O", 0.1959, 0.0606, 0.7532], ["O", 0.4897, 0.4678, 0.6239], ["O", 0.6472, 0.4692, 0.9173], ["Si", 0.0077, 0.9717, 0.8804], ["O", 0.3044, 0.9606, 0.9318], ["O", 0.5, 0.8145, 0.7641], ["O", 0.0455, 0.7246, 0.9693], ["O", 0.1657, 0.316, 0.9649], ["Si", 0.4702, 0.5688, 0.6451], ["O", 0.3926, 0.6449, 0.6297], ["O", 0.9808, 0.9621, 0.7192], ["Ho", 0.3592, 0.0738, 0.8686], ["O", 0.9069, 0.3672, 0.6863], ["Si", 0.5272, 0.6785, 0.8781], ["Si", 0.7716, 0.834, 0.8347], ["O", 0.5522, 0.752, 0.9672], ["O", 0.8339, 0.6693, 0.6289], ["O", 0.3086, 0.0444, 0.8152], ["Si", 0.4688, 0.1344, 0.8014], ["O", 0.2199, 0.8689, 0.6287], ["O", 0.2752, 0.8431, 0.8447], ["O", 0.4435, 0.4568, 0.9594], ["O", 0.4383, 0.5157, 0.8709], ["O", 0.8084, 0.4046, 0.829], ["O", 0.7973, 0.7363, 0.811], ["O", 0.5498, 0.1859, 0.8321], ["O", 0.6649, 0.74, 0.8592], ["O", 0.3327, 0.816, 0.9734], ["O", 0.3174, 0.1872, 0.9565], ["O", 0.0278, 0.3598, 0.8193], ["O", 0.9813, 0.7867, 0.7609], ["Si", 0.1583, 0.1406, 0.6394], ["O", 0.285, 0.6913, 0.7375], ["Si", 0.7752, 0.7722, 0.6457], ["O", 0.3612, 0.4211, 0.7271], ["O", 0.4912, 0.2572, 0.782], ["Si", 0.1093, 0.2827, 0.8987], ["Si", 0.2127, 0.875, 0.8149], ["O", 0.4809, 0.1834, 0.7165], ["Si", 0.2977, 0.3314, 0.9482], ["O", 0.3079, 0.1409, 0.6311], ["Ho", 0.0197, 0.3422, 0.6545], ["Si", 0.4857, 0.0641, 0.6992], ["Si", 0.5843, 0.8086, 0.9353], ["Si", 0.0401, 0.6277, 0.9439], ["O", 0.782, 0.1748, 0.8022], ["O", 0.2136, 0.586, 0.84], ["O", 0.3892, 0.4763, 0.6723], ["O", 0.7479, 0.9295, 0.9338], ["Si", 0.8884, 0.3725, 0.7463], ["O", 0.8405, 0.1939, 0.9629], ["O", 0.491, 0.196, 0.9138], ["O", 0.0541, 0.4442, 0.7404], ["O", 0.1742, 0.2891, 0.6286], ["O", 0.48, 0.6888, 0.7104], ["O", 0.8171, 0.2021, 0.7392], ["Si", 0.8696, 0.8866, 0.9371], ["Ho", 0.3835, 0.2533, 0.7434], ["Si", 0.7632, 0.5734, 0.9395], ["O", 0.0068, 0.3173, 0.9173], ["O", 0.9749, 0.5175, 0.6303], ["Si", 0.3667, 0.5231, 0.7031], ["O", 0.9228, 0.8697, 0.9068], ["O", 0.8842, 0.101, 0.6922], ["Si", 0.4172, 0.8463, 0.788], ["O", 0.8253, 0.5457, 0.674], ["O", 0.1896, 0.688, 0.928], ["O", 0.9907, 0.4701, 0.9584], ["O", 0.6487, 0.1122, 0.6914], ["O", 0.4772, 0.8657, 0.9269], ["Si", 0.9623, 0.0089, 0.688], ["O", 0.4358, 0.7562, 0.8711], ["Si", 0.4087, 0.1188, 0.943], ["O", 0.9842, 0.9806, 0.9599], ["O", 0.1121, 0.1218, 0.6729], ["O", 0.624, 0.6739, 0.6588], ["Si", 0.4152, 0.3995, 0.8477]]}, "structure_after_r2scan": {"lattice_angstrom": [[9.567, 5.524, 0.0], [-9.567, 5.524, 0.0], [0.0, 0.0, 47.612]], "sites_fractional": [["Ga", 0.0021, 0.5052, 0.5895], ["Ga", 0.1736, 0.8363, 0.5907], ["Ga", 0.9998, 0.999, 0.5873], ["Ga", 0.1722, 0.3298, 0.589], ["Ga", 0.346, 0.664, 0.5928], ["Ga", 0.3362, 0.1655, 0.588], ["Ga", 0.502, 0.4953, 0.5868], ["Ga", 0.6767, 0.839, 0.5877], ["Ga", 0.5047, 0.0069, 0.5888], ["Ga", 0.6711, 0.3343, 0.5905], ["Ga", 0.8341, 0.6698, 0.587], ["Ga", 0.8405, 0.1704, 0.5915], ["N", 0.1766, 0.6685, 0.5785], ["N", 0.3346, 0.0007, 0.5746], ["N", 0.1716, 0.1666, 0.5747], ["N", 0.3347, 0.4978, 0.5754], ["N", 0.505, 0.8363, 0.5777], ["N", 0.5036, 0.3281, 0.5754], ["N", 0.6675, 0.6663, 0.5746], ["N", 0.8396, 0.0078, 0.5743], ["N", 0.6748, 0.1712, 0.5763], ["N", 0.837, 0.5038, 0.5753], ["N", 0.0044, 0.832, 0.5759], ["N", 0.0091, 0.3409, 0.5768], ["Ga", 0.1686, 0.6669, 0.5362], ["Ga", 0.3331, 0.0001, 0.5344], ["Ga", 0.1677, 0.1672, 0.5343], ["Ga", 0.3325, 0.4999, 0.5349], ["Ga", 0.4999, 0.8334, 0.5357], ["Ga", 0.5006, 0.3319, 0.5346], ["Ga", 0.6668, 0.6667, 0.5341], ["Ga", 0.8343, 0.0022, 0.5343], ["Ga", 0.6685, 0.1677, 0.5355], ["Ga", 0.8336, 0.5, 0.5346], ["Ga", 0.0013, 0.8332, 0.5348], ["Ga", 0.0011, 0.3342, 0.5356], ["N", 0.0, 0.5, 0.5213], ["N", 0.1667, 0.8333, 0.5213], ["N", 0.0, 0.0, 0.5213], ["N", 0.1667, 0.3333, 0.5213], ["N", 0.3333, 0.6667, 0.5213], ["N", 0.3333, 0.1667, 0.5213], ["N", 0.5, 0.5, 0.5213], ["N", 0.6667, 0.8333, 0.5213], ["N", 0.5, 0.0, 0.5213], ["N", 0.6667, 0.3333, 0.5213], ["N", 0.8333, 0.6667, 0.5213], ["N", 0.8333, 0.1667, 0.5213], ["Ga", 0.0, 0.5, 0.4802], ["Ga", 0.1667, 0.8333, 0.4802], ["Ga", 0.0, 0.0, 0.4802], ["Ga", 0.1667, 0.3333, 0.4802], ["Ga", 0.3333, 0.6667, 0.4802], ["Ga", 0.3333, 0.1667, 0.4802], ["Ga", 0.5, 0.5, 0.4802], ["Ga", 0.6667, 0.8333, 0.4802], ["Ga", 0.5, 0.0, 0.4802], ["Ga", 0.6667, 0.3333, 0.4802], ["Ga", 0.8333, 0.6667, 0.4802], ["Ga", 0.8333, 0.1667, 0.4802], ["N", 0.1667, 0.6667, 0.4668], ["N", 0.3333, 1.0, 0.4668], ["N", 0.1667, 0.1667, 0.4668], ["N", 0.3333, 0.5, 0.4668], ["N", 0.5, 0.8333, 0.4668], ["N", 0.5, 0.3333, 0.4668], ["N", 0.6667, 0.6667, 0.4668], ["N", 0.8333, 1.0, 0.4668], ["N", 0.6667, 0.1667, 0.4668], ["N", 0.8333, 0.5, 0.4668], ["N", 0.0, 0.8333, 0.4668], ["N", 1.0, 0.3333, 0.4668], ["Ga", 0.1667, 0.6667, 0.4257], ["Ga", 0.3333, 1.0, 0.4257], ["Ga", 0.1667, 0.1667, 0.4257], ["Ga", 0.3333, 0.5, 0.4257], ["Ga", 0.5, 0.8333, 0.4257], ["Ga", 0.5, 0.3333, 0.4257], ["Ga", 0.6667, 0.6667, 0.4257], ["Ga", 0.8333, 1.0, 0.4257], ["Ga", 0.6667, 0.1667, 0.4257], ["Ga", 0.8333, 0.5, 0.4257], ["Ga", 0.0, 0.8333, 0.4257], ["Ga", 1.0, 0.3333, 0.4257], ["N", 0.0, 0.5, 0.4122], ["N", 0.1667, 0.8333, 0.4122], ["N", 0.0, 0.0, 0.4122], ["N", 0.1667, 0.3333, 0.4122], ["N", 0.3333, 0.6667, 0.4122], ["N", 0.3333, 0.1667, 0.4122], ["N", 0.5, 0.5, 0.4122], ["N", 0.6667, 0.8333, 0.4122], ["N", 0.5, 0.0, 0.4122], ["N", 0.6667, 0.3333, 0.4122], ["N", 0.8333, 0.6667, 0.4122], ["N", 0.8333, 0.1667, 0.4122], ["Ga", 0.0, 0.5, 0.3711], ["Ga", 0.1667, 0.8333, 0.3711], ["Ga", 0.0, 0.0, 0.3711], ["Ga", 0.1667, 0.3333, 0.3711], ["Ga", 0.3333, 0.6667, 0.3711], ["Ga", 0.3333, 0.1667, 0.3711], ["Ga", 0.5, 0.5, 0.3711], ["Ga", 0.6667, 0.8333, 0.3711], ["Ga", 0.5, 0.0, 0.3711], ["Ga", 0.6667, 0.3333, 0.3711], ["Ga", 0.8333, 0.6667, 0.3711], ["Ga", 0.8333, 0.1667, 0.3711], ["N", 0.1667, 0.6667, 0.3577], ["N", 0.3333, 1.0, 0.3577], ["N", 0.1667, 0.1667, 0.3577], ["N", 0.3333, 0.5, 0.3577], ["N", 0.5, 0.8333, 0.3577], ["N", 0.5, 0.3333, 0.3577], ["N", 0.6667, 0.6667, 0.3577], ["N", 0.8333, 1.0, 0.3577], ["N", 0.6667, 0.1667, 0.3577], ["N", 0.8333, 0.5, 0.3577], ["N", 0.0, 0.8333, 0.3577], ["N", 1.0, 0.3333, 0.3577], ["H", 0.3333, 1.0, 0.3362], ["H", 0.1667, 0.1667, 0.3362], ["H", 0.3333, 0.5, 0.3362], ["H", 0.5, 0.8333, 0.3362], ["H", 0.6667, 0.6667, 0.3362], ["H", 0.6667, 0.1667, 0.3362], ["H", 0.8333, 0.5, 0.3362], ["H", 0.0, 0.8333, 0.3362], ["H", 1.0, 0.3333, 0.3362], ["Ga", 0.9984, 0.4946, 0.0028], ["Ga", 0.1559, 0.8183, 0.0002], ["Ga", 0.9925, 0.994, 0.998], ["Ga", 0.1644, 0.3339, 0.002], ["Ga", 0.3401, 0.6845, 0.001], ["Ga", 0.3272, 0.1655, 0.0014], ["Ga", 0.4924, 0.4994, 0.9966], ["Ga", 0.6538, 0.8251, 0.0004], ["Ga", 0.4924, 0.0072, 0.9992], ["Ga", 0.6669, 0.3418, 0.0002], ["Ga", 0.8303, 0.6557, 0.0], ["Ga", 0.8287, 0.1652, 0.0003], ["N", 0.1634, 0.6588, 0.0151], ["N", 0.3203, 0.9956, 0.0128], ["N", 0.1598, 0.1614, 0.0134], ["N", 0.3331, 0.5087, 0.0125], ["N", 0.5026, 0.8469, 0.0153], ["N", 0.4949, 0.3332, 0.0124], ["N", 0.6626, 0.6601, 0.0121], ["N", 0.8257, 0.9949, 0.0117], ["N", 0.6648, 0.1719, 0.0131], ["N", 0.8372, 0.4974, 0.0159], ["N", 0.9923, 0.8301, 0.0135], ["N", 0.9968, 0.3288, 0.0143], ["Ga", 0.1665, 0.6657, 0.0554], ["Ga", 0.3316, 0.999, 0.0543], ["Ga", 0.1651, 0.1648, 0.0545], ["Ga", 0.3343, 0.5022, 0.0539], ["Ga", 0.5007, 0.8356, 0.0553], ["Ga", 0.4997, 0.3341, 0.0541], ["Ga", 0.666, 0.6652, 0.0538], ["Ga", 0.8324, 0.999, 0.0537], ["Ga", 0.6664, 0.1674, 0.0542], ["Ga", 0.8341, 0.5, 0.0558], ["Ga", 0.9987, 0.8332, 0.0541], ["Ga", 0.9994, 0.3328, 0.0551], ["N", 0.0, 0.5, 0.068], ["N", 0.1667, 0.8333, 0.068], ["N", 0.0, 0.0, 0.068], ["N", 0.1667, 0.3333, 0.068], ["N", 0.3333, 0.6667, 0.068], ["N", 0.3333, 0.1667, 0.068], ["N", 0.5, 0.5, 0.068], ["N", 0.6667, 0.8333, 0.068], ["N", 0.5, 0.0, 0.068], ["N", 0.6667, 0.3333, 0.068], ["N", 0.8333, 0.6667, 0.068], ["N", 0.8333, 0.1667, 0.068], ["Ga", 0.0, 0.5, 0.1091], ["Ga", 0.1667, 0.8333, 0.1091], ["Ga", 0.0, 0.0, 0.1091], ["Ga", 0.1667, 0.3333, 0.1091], ["Ga", 0.3333, 0.6667, 0.1091], ["Ga", 0.3333, 0.1667, 0.1091], ["Ga", 0.5, 0.5, 0.1091], ["Ga", 0.6667, 0.8333, 0.1091], ["Ga", 0.5, 0.0, 0.1091], ["Ga", 0.6667, 0.3333, 0.1091], ["Ga", 0.8333, 0.6667, 0.1091], ["Ga", 0.8333, 0.1667, 0.1091], ["N", 0.1667, 0.6667, 0.1225], ["N", 0.3333, 1.0, 0.1225], ["N", 0.1667, 0.1667, 0.1225], ["N", 0.3333, 0.5, 0.1225], ["N", 0.5, 0.8333, 0.1225], ["N", 0.5, 0.3333, 0.1225], ["N", 0.6667, 0.6667, 0.1225], ["N", 0.8333, 1.0, 0.1225], ["N", 0.6667, 0.1667, 0.1225], ["N", 0.8333, 0.5, 0.1225], ["N", 0.0, 0.8333, 0.1225], ["N", 1.0, 0.3333, 0.1225], ["Ga", 0.1667, 0.6667, 0.1636], ["Ga", 0.3333, 1.0, 0.1636], ["Ga", 0.1667, 0.1667, 0.1636], ["Ga", 0.3333, 0.5, 0.1636], ["Ga", 0.5, 0.8333, 0.1636], ["Ga", 0.5, 0.3333, 0.1636], ["Ga", 0.6667, 0.6667, 0.1636], ["Ga", 0.8333, 1.0, 0.1636], ["Ga", 0.6667, 0.1667, 0.1636], ["Ga", 0.8333, 0.5, 0.1636], ["Ga", 0.0, 0.8333, 0.1636], ["Ga", 1.0, 0.3333, 0.1636], ["N", 0.0, 0.5, 0.1771], ["N", 0.1667, 0.8333, 0.1771], ["N", 0.0, 0.0, 0.1771], ["N", 0.1667, 0.3333, 0.1771], ["N", 0.3333, 0.6667, 0.1771], ["N", 0.3333, 0.1667, 0.1771], ["N", 0.5, 0.5, 0.1771], ["N", 0.6667, 0.8333, 0.1771], ["N", 0.5, 0.0, 0.1771], ["N", 0.6667, 0.3333, 0.1771], ["N", 0.8333, 0.6667, 0.1771], ["N", 0.8333, 0.1667, 0.1771], ["Ga", 0.0, 0.5, 0.2182], ["Ga", 0.1667, 0.8333, 0.2182], ["Ga", 0.0, 0.0, 0.2182], ["Ga", 0.1667, 0.3333, 0.2182], ["Ga", 0.3333, 0.6667, 0.2182], ["Ga", 0.3333, 0.1667, 0.2182], ["Ga", 0.5, 0.5, 0.2182], ["Ga", 0.6667, 0.8333, 0.2182], ["Ga", 0.5, 0.0, 0.2182], ["Ga", 0.6667, 0.3333, 0.2182], ["Ga", 0.8333, 0.6667, 0.2182], ["Ga", 0.8333, 0.1667, 0.2182], ["N", 0.1667, 0.6667, 0.2316], ["N", 0.3333, 1.0, 0.2316], ["N", 0.1667, 0.1667, 0.2316], ["N", 0.3333, 0.5, 0.2316], ["N", 0.5, 0.8333, 0.2316], ["N", 0.5, 0.3333, 0.2316], ["N", 0.6667, 0.6667, 0.2316], ["N", 0.8333, 1.0, 0.2316], ["N", 0.6667, 0.1667, 0.2316], ["N", 0.8333, 0.5, 0.2316], ["N", 0.0, 0.8333, 0.2316], ["N", 1.0, 0.3333, 0.2316], ["H", 0.3333, 1.0, 0.2531], ["H", 0.1667, 0.1667, 0.2531], ["H", 0.3333, 0.5, 0.2531], ["H", 0.5, 0.8333, 0.2531], ["H", 0.6667, 0.6667, 0.2531], ["H", 0.6667, 0.1667, 0.2531], ["H", 0.8333, 0.5, 0.2531], ["H", 0.0, 0.8333, 0.2531], ["H", 1.0, 0.3333, 0.2531], ["Si", 0.1497, 0.5626, 0.7217], ["O", 0.2095, 0.4995, 0.6978], ["Si", 0.3216, 0.8228, 0.939], ["O", 0.1096, 0.3203, 0.8681], ["O", 0.4178, 0.9065, 0.7183], ["O", 0.877, 0.8596, 0.6708], ["Si", 0.7382, 0.0751, 0.7124], ["Si", 0.6458, 0.3453, 0.8411], ["O", 0.0517, 0.6141, 0.7059], ["O", 0.7618, 0.3062, 0.9237], ["O", 0.1376, 0.958, 0.8759], ["O", 0.929, 0.9615, 0.7782], ["O", 0.405, 0.7328, 0.8164], ["O", 0.7761, 0.714, 0.9503], ["O", 0.666, 0.3364, 0.8745], ["Si", 0.3252, 0.7159, 0.8457], ["O", 0.9051, 0.9293, 0.8531], ["O", 0.4987, 0.9905, 0.7937], ["Si", 0.8304, 0.5183, 0.6404], ["O", 0.0492, 0.8333, 0.8151], ["O", 0.2501, 0.3202, 0.915], ["Si", 0.4547, 0.7907, 0.7304], ["O", 0.6981, 0.903, 0.8182], ["O", 0.3659, 0.0067, 0.6733], ["O", 0.5462, 0.6798, 0.912], ["O", 0.0188, 0.0987, 0.8974], ["O", 0.6541, 0.93, 0.7302], ["Si", 0.8952, 0.4866, 0.6973], ["Si", 0.1517, 0.4056, 0.839], ["Si", 0.6463, 0.3277, 0.9074], ["O", 0.3407, 0.2401, 0.8618], ["Ho", 0.7254, 0.9957, 0.7784], ["O", 0.2854, 0.3951, 0.8264], ["O", 0.6993, 0.3846, 0.6275], ["Si", 0.8942, 0.308, 0.9398], ["Si", 0.0296, 0.9524, 0.7508], ["O", 0.9025, 0.5948, 0.9247], ["O", 0.0322, 0.0068, 0.6245], ["Si", 0.3435, 0.0069, 0.6402], ["O", 0.7249, 0.4858, 0.9701], ["O", 0.5085, 0.1179, 0.9663], ["O", 0.4888, 0.0545, 0.6246], ["Si", 0.8675, 0.3299, 0.8074], ["Si", 0.9293, 0.8193, 0.793], ["O", 0.8721, 0.4021, 0.7778], ["O", 0.8758, 0.2029, 0.628], ["O", 0.2423, 0.7947, 0.7895], ["O", 0.5568, 0.4238, 0.8343], ["O", 0.752, 0.8569, 0.6222], ["O", 0.8086, 0.4285, 0.7267], ["O", 0.187, 0.0655, 0.7557], ["O", 0.4889, 0.467, 0.6238], ["O", 0.6392, 0.4631, 0.918], ["Si", 0.9955, 0.9576, 0.8817], ["O", 0.3009, 0.9559, 0.931], ["O", 0.491, 0.7984, 0.7656], ["O", 0.0389, 0.7156, 0.9696], ["O", 0.1617, 0.31, 0.9645], ["Si", 0.4667, 0.5648, 0.6454], ["O", 0.3852, 0.6374, 0.6299], ["O", 0.9766, 0.958, 0.7199], ["Ho", 0.3463, 0.0629, 0.8683], ["O", 0.9069, 0.359, 0.6849], ["Si", 0.5189, 0.6665, 0.8785], ["Si", 0.7604, 0.8275, 0.836], ["O", 0.5471, 0.7477, 0.9674], ["O", 0.8311, 0.6669, 0.629], ["O", 0.3072, 0.0332, 0.8167], ["Si", 0.4696, 0.1164, 0.8035], ["O", 0.2143, 0.8643, 0.6283], ["O", 0.264, 0.8263, 0.845], ["O", 0.4389, 0.4522, 0.9594], ["O", 0.4269, 0.5045, 0.8709], ["O", 0.7977, 0.4002, 0.8279], ["O", 0.7928, 0.7359, 0.8122], ["O", 0.5448, 0.1767, 0.8344], ["O", 0.6592, 0.7263, 0.8606], ["O", 0.3256, 0.8097, 0.9727], ["O", 0.3163, 0.1835, 0.9556], ["O", 0.022, 0.3619, 0.8182], ["O", 0.9763, 0.7894, 0.7623], ["Si", 0.1521, 0.1388, 0.6401], ["O", 0.2799, 0.6765, 0.7392], ["Si", 0.7712, 0.7684, 0.646], ["O", 0.3657, 0.4138, 0.7274], ["O", 0.4958, 0.2328, 0.782], ["Si", 0.0982, 0.265, 0.8995], ["Si", 0.2051, 0.8646, 0.8155], ["O", 0.4605, 0.1672, 0.7172], ["Si", 0.2942, 0.3266, 0.9477], ["O", 0.3007, 0.1357, 0.632], ["Ho", 0.0247, 0.3551, 0.6519], ["Si", 0.4695, 0.0489, 0.7003], ["Si", 0.5768, 0.7987, 0.9351], ["Si", 0.0336, 0.6213, 0.9436], ["O", 0.7728, 0.168, 0.8032], ["O", 0.1941, 0.5634, 0.8483], ["O", 0.3864, 0.4707, 0.6724], ["O", 0.7408, 0.9178, 0.9329], ["Si", 0.8796, 0.3589, 0.7459], ["O", 0.8354, 0.1883, 0.9624], ["O", 0.4876, 0.1901, 0.9128], ["O", 0.0456, 0.4279, 0.7407], ["O", 0.1723, 0.2886, 0.6288], ["O", 0.4749, 0.6808, 0.7108], ["O", 0.805, 0.1874, 0.7399], ["Si", 0.8628, 0.8756, 0.937], ["Ho", 0.3812, 0.2465, 0.7456], ["Si", 0.7566, 0.5652, 0.94], ["O", 0.0016, 0.3126, 0.9167], ["O", 0.9747, 0.5177, 0.6298], ["Si", 0.3651, 0.5143, 0.7037], ["O", 0.9093, 0.8464, 0.9068], ["O", 0.8637, 0.08, 0.6934], ["Si", 0.4008, 0.8189, 0.7895], ["O", 0.8269, 0.541, 0.6739], ["O", 0.1823, 0.6836, 0.9273], ["O", 0.986, 0.464, 0.9578], ["O", 0.6338, 0.1, 0.6929], ["O", 0.4703, 0.8561, 0.9265], ["Si", 0.954, 0.0021, 0.6887], ["O", 0.4339, 0.7498, 0.8711], ["Si", 0.4066, 0.1137, 0.9422], ["O", 0.9778, 0.9724, 0.9595], ["O", 0.1018, 0.1179, 0.6734], ["O", 0.6204, 0.6699, 0.6593], ["Si", 0.4026, 0.3888, 0.8473]]}, "definitions": "The barrier for holes is the channel's valence edge less the insulator's, and that for electrons is the insulator's conduction edge less the channel's. By our own rule, the glass's valence edge passes over one filled level for every 20 anions, which in oxides usually puts it 0.2 to 0.7 eV under the highest, and with nitrogen can put it further. Its conduction edge passes over up to as many empty levels that are spread over fewer than ten atoms.", "run_times": ["r²SCAN and HSE06 on the channel's crystal in our DFT code (4 atoms): 11 s on 16 vCPUs (Intel Xeon).", "melt, quench and vibrations of the glass with PET-MAD, 6 runs (115 atoms): 1,109 to 2,383 s each on 4 vCPUs (AMD EPYC, Intel Xeon).", "r²SCAN relaxation of the glass in our DFT code, 6 runs (115 atoms): 134 to 605 s each on 16 vCPUs (AMD EPYC, Intel Xeon).", "levels of the glass in our DFT code, once with HSE06 and twice with dielectric-dependent PBE0, 6 runs (115 atoms): 195 to 886 s each on 16 vCPUs (AMD EPYC, Intel Xeon).", "melt and quench of the insulator on the channel with PET-MAD, 10 runs (295 atoms): 1,285 to 1,988 s each on 16 vCPUs (AMD EPYC, Intel Xeon).", "r²SCAN relaxation of the stack in our DFT code, 10 runs (385 atoms): 460 to 963 s each on 16 vCPUs (AMD EPYC, Intel Xeon)."]}